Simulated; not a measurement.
{"formula": "Y2NiRu", "space_group": "P4/mmm", "property": "surface energy and work function", "of": {"face": "(1 0 0)", "terminations": ["2 Y, with NiRu at 1.70 Å beneath it as cut", "NiRu, with 2 Y at 1.70 Å beneath it as cut"]}, "method": {"name": "r²SCAN on a slab", "program": "dft", "known_error": "In our r²SCAN tests, work functions were 0.2 eV too low on average and up to 0.7 (37 faces of 16 crystals), and five elements' mean surface energies within 21% of measurement; compounds' are untested."}, "notes": ["The slab has no spin, so any moment that Ni would take up at the face is left out.", "The surface stress is rough: in our test on one face of a metal, it went from 0.8 to 1.9 N/m with the mesh and the thickness.", "The cut breaks 17.6 Y–Ni (2.93 Å), 17.6 Y–Ru (2.92 Å), 8.8 Y–Y (3.40 Å) and 4.4 Ru–Ru (3.40 Å) bonds per nm², for the two new faces together.", "The slab's two sides differ, so its energy and stress are their means, and any pair of numbers is in the order of the terminations.", "The slab is bare and stoichiometric. A learned potential (PET-OMat) chose its cut and starting positions, from which r²SCAN relaxed it, with its middle held. A reconstruction may have been missed, and no other thickness was tried."], "structure": {"cell": {"a": 3.399, "c": 6.701}, "sites": [["Y", "2g", 0, 0, 0.2513], ["Ni", "1c", 0.5, 0.5, 0], ["Ru", "1d", 0.5, 0.5, 0.5]], "relaxed_in": "r²SCAN", "starting_structure": "a calculated one from the Open Quantum Materials Database", "slab": {"atoms": 20, "thickness_A": 17.0, "surface_cell": {"a": 3.4, "b": 6.7, "gamma": 90.0}}}, "values": {"mean_surface_energy_J_per_m2": 2.05, "work_function_eV": [3.22, 4.31], "mean_tensile_surface_stress_averaged_over_directions_N_per_m": 0.1, "outer_atoms_move_out_from_slab_middle_A": [{"Y": -0.07}, {"Ni": -0.3, "Ru": -0.33}]}, "ground_state": {"method": "r²SCAN", "program": "dft", "energy_above_hull_meV_per_atom": 0, "magnetic_order": "none"}, "notes_on_the_results": {"notes": ["Another cut of this face gives 1.88 J/m².", "Another cut of this face gives 1.83 J/m²."]}, "run_times": {"this_property": ["The learned potential PET-OMat, first guess at the structure, which DFT may not use (4 atoms): 9 s on 4 vCPUs (AMD EPYC).", "The learned potential PET-OMat, screening and relaxations of candidate slabs, 3 runs (at most 112 atoms): from 30 s (1 face) to 2.4 min (14 faces) on 16 vCPUs (AMD EPYC), summing to 3.5 min.", "r²SCAN relaxation in a fixed cell, 5 runs (cell with vacuum): from 27 s (16 atoms, 66 k-points, 4 steps) to 58 s (40 atoms, 36 k-points, 5 steps) on 16 vCPUs, summing to 3.4 min.", "r²SCAN relaxation in a fixed cell (8 atoms, 121 k-points, cell with vacuum, 4 steps): 16 s on 4 vCPUs (AMD EPYC).", "r²SCAN single point, 8 runs: from 7 s (8 atoms, 1,440 k-points) to 47 s (40 atoms, 72 k-points, cell with vacuum) on 16 vCPUs, summing to 3.4 min.", "r²SCAN single point, 4 runs: from 10 s (4 atoms, 2,560 k-points) to 23 s (4 atoms, 2,688 k-points) on 4 vCPUs (AMD EPYC), summing to 67 s.", "Together these used 2.9 vCPU-hours.", "These runs were for 6 cuts of its faces together."]}}